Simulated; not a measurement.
{"formula": "PtS2", "space_group": "P-3m1", "property": "point defect", "of": {"defect": "interstitial Pt"}, "method": {"name": "r²SCAN+rVV10 supercell at one k-point, searched from several starting structures in PBEsol, corrected for its size, and set against HSE06's band edges", "program": "VASP 6.6.1, with our DFT code for the band edges and the permittivity, and pydefect 0.10.1 for the correction"}, "notes": ["Charges from +4 to −2 were calculated, in a supercell of 54 atoms whose images lie 10.7 Å apart. There, at one mean-value k-point, away from Γ, VASP relaxed 20 defect structures with PBEsol, and then, with r²SCAN+rVV10, the best at each charge that the defect held. A relaxation stops, often at its first step in the second functional, once it is predicted to gain under 4 meV more in the first or 8 meV in the second, and that gain is counted. One that runs out of steps may have up to 50 meV left. The size correction (after Kumagai and Oba) uses a static permittivity of 9.8 to 19.3 by axis."], "caution": "Some of these results are doubtful; see the notes after them.", "structure": {"cell": {"a": 3.552, "c": 5.128}, "sites": [["Pt", "1a", 0, 0, 0], ["S", "2d", "1/3", "2/3", 0.2391]], "relaxed_in": "r²SCAN+rVV10", "starting_structure": "a calculated one from the Open Quantum Materials Database"}, "values": {"host_band_gap_eV": 1.22, "stable_charges": null, "transition_levels": null, "formation_energy_with_fermi_level_at_valence_band_top_eV": {"0": 2.62, "-1": 3.94, "-2": 5.41}, "formation_energy_with_fermi_level_in_mid_gap_eV": 2.62, "growth_for_these_energies": {"favours_the_defect": "most", "chemical_potentials_from_elements_at_0_K_eV": {"Pt": -0.74}, "in_equilibrium_with": ["solid PtS from the Materials Project"]}, "opposite_growth": {"chemical_potentials_from_elements_at_0_K_eV": {"Pt": -1.33}, "in_equilibrium_with": ["elemental S"], "adds_to_formation_energy_eV": 0.59}}, "ground_state": {"method": "r²SCAN+rVV10", "program": "our DFT code", "energy_above_hull_meV_per_atom": 0, "magnetic_order": "none"}, "notes_on_the_results": {"notes": ["Aligned by the mean electrostatic potential, HSE06's valence-band top lies 0.21 eV below r²SCAN+rVV10's, and its conduction-band bottom 0.23 eV above r²SCAN+rVV10's, whose gap is 0.78 eV with the supercell's settings. These values leave out spin–orbit coupling, which widens the ground state's gap by 0.05 eV. Unless it is said below, a deep level stays put while those edges move, so its depth changes by that edge's shift.", "The defect is neutral at every Fermi level, with no level in the gap. No negative state was found to be stable in the gap (though the crossing (0/−1) lies only 0.10 eV inside the conduction band).", "At a charge of 0, it has 3 S at 2.20 to 2.32 Å and 1 Pt at 2.59 Å.", "At a charge of −2 it or the atoms near it can rearrange, but the best such structure that was found misses being stable by 0.35 eV where it comes nearest: it has 3 S at 2.21 to 2.34 Å and 1 Pt at 2.58 Å, and one S atom has moved 0.7 Å away from it.", "From its element at 0 K, whatever else that would form, it costs 0.74 eV less.", "Where Pt has a partly filled d or f shell, its levels are less sure, since r²SCAN misplaces such a shell. Not every starting structure settled in the search for a distortion that traps an electron at a charge of +2, so a lower state at a charge of +1 may have been missed.", "These further numbers aren't settled. States at a charge of +2 and +1 aren't counted, since a carrier is too loosely held for this method to be trusted on its energy. If they are counted, then by r²SCAN+rVV10's own states, at +4, +3, +2, +1, 0, −1 and −2, (+2/+1) lies 0.07 eV above the valence-band top, and (+1/0) lies 0.08 eV above the valence-band top. A carrier in a wide orbital is counted from its band edge there, and moves with it from r²SCAN to HSE06. The energy of so spread a hole depends on the cell. At its one k-point, the perfect crystal's highest filled level lies 0.16 eV below the valence-band top.", "A separate search, for the crystal's doping limits, found this defect lower, with a formation energy at the valence-band top of 2.46 eV at a charge of +2 and 2.27 eV at +1. So which charges are stable isn't settled, nor is any level or energy that this undercuts.", "These numbers aren't settled, and are only for information. The charges that came out stable are 0.", "At a charge of −1, where it isn't stable, the last carriers may be the band's own, which only so small a cell holds near the defect. Only the nearest neighbours are listed, so longer bonds may be left out.", "The remaining notes are on the crystal's structure and ground state.", "The crystal's relaxation began in space group C2/m with 3 atoms in the primitive cell, and ended within 0.03 Å of the higher symmetry of space group P-3m1.", "At its size, the gap in r²SCAN+rVV10 is typically 20 to 40% too narrow, by our tests, and can be under half the real one."], "on_the_method": {"known_error": "This sort of defect wasn't checked systematically, but donors' levels deeper than 0.1 eV were 0.4 eV from measured ones on average, and anion vacancies' 0.6 eV; formation energies were 0.5 eV off for Schottky and Frenkel pairs, nearly all in halides, and a like calculation of neutral oxygen vacancies was 0.8 eV off."}}, "run_times": {"this_property": ["Our DFT code, r²SCAN single point, 2 runs (3 atoms): 4 s (240 k-points) and 8 s (864 k-points) on 4 vCPUs.", "Our DFT code, r²SCAN single point with band energies, 3 runs (3 atoms, 450 k-points): from 4 s (bands at 47 k-points) to 7 s (bands at 232 k-points) on 4 vCPUs, summing to 15 s.", "Our DFT code, HSE06 single point with band energies (3 atoms, 288 k-points, bands at 3 k-points): 12 s on 16 vCPUs (AMD EPYC).", "Our DFT code, HSE06 single point (3 atoms, 288 k-points): 9 s on 16 vCPUs (Intel Xeon).", "Our DFT code, r²SCAN single point with band energies (3 atoms, 384 k-points, bands at 4 k-points): 4 s on 4 vCPUs (Intel Xeon).", "Our DFT code, r²SCAN DFPT Γ-point phonons, permittivity and Born charges with their ground state (3 atoms, 450 k-points, 1,323-point k-mesh for the density and further k-points of its own for the field's response): 48 s on 4 vCPUs (Intel Xeon).", "pydefect, finite-size charge corrections, 23 runs: 1 to 3 s each on 4 vCPUs, summing to 44 s.", "Its runs, timed or not, include those on the perfect crystal, and any on an element, but not those behind its hull of competing phases."]}}